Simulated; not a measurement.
{"formula": "Pu2I3F", "space_group": "C2/m", "property": "Bader charges", "method": {"name": "r²SCAN+rVV10, with Bader's analysis of the density", "program": "our DFT code", "known_error": "In our tests on over 100 crystals, our DFT code's and VASP's mean charges of an element differed by 0.01 e in the median, and by about 0.3 e at most, in perchlorates, where our DFT code's match a calculation with all the electrons."}, "notes": ["Sites are numbered by element in the order of the structure's list, and are given only where an element's atoms differ by 0.05 e or more.", "A Bader charge is not an oxidation state: in a salt it's usually smaller, and in an alloy it also counts how the atoms share the space.", "Our own script averages the atoms' charges, and gives any maximum of the density on a bond between two like atoms of a non-metal or metalloid to those atoms.", "The values leave out spin–orbit coupling.", "The remaining notes are on the crystal's structure and ground state.", "A partly filled 5f shell has several states in r²SCAN, and a calculation can end in one that is up to 0.1 eV per atom above the lowest, with another gap and another ranking of the magnetic orders. In our tests, r²SCAN's volumes for metals with moments on plutonium ran from 6% too small to 10% too large.", "The ground state's moments on plutonium are the spins alone, without the orbital moments that spin–orbit coupling brings. The real moments on plutonium, and their order, may be quite different, and in many such metals they vanish.", "r²SCAN puts the filled 5f levels of plutonium too high and the empty ones too low, so the real gap may be much wider than r²SCAN's, as it was by 1.5 to 2 eV in our tests of three dioxides.", "r²SCAN+rVV10 can choose the wrong magnetic order, or give one to a crystal that really has none."], "caution": "The crystal's structure or ground state is in some doubt; see the notes after the results.", "structure": {"cell": {"a": 19.188, "b": 4.214, "c": 13.024, "beta": 126.9}, "sites": [["Pu", "4i", 0.2021, 0, 0.3613], ["Pu", "4i", 0.3336, 0, 0.9355], ["I", "4i", 0.1384, 0, 0.8511], ["I", "4i", 0.145, 0, 0.5464], ["I", "4i", 0.4496, 0, 0.8208], ["F", "4i", 0.2004, 0, 0.1714]], "relaxed_in": "r²SCAN+rVV10", "starting_structure": "a calculated one from the Alexandria database"}, "values": {"mean_charges_e": {"Pu": 1.44, "I": -0.68, "F": -0.83}, "charges_of_unlike_sites_e": {"Pu1": 1.23, "Pu2": 1.64}, "mean_basin_volumes_Å3": {"Pu": 24.3, "I": 46.4, "F": 14.5}}, "ground_state": {"method": "r²SCAN+rVV10", "program": "our DFT code", "energy_above_hull_meV_per_atom": 68, "magnetic_order": "ferromagnetic", "kind_of_order_is_decided_in_this_method": false}, "notes_on_the_results": {"notes": ["The basins leave out 4% of the cell, where the density is under 0.001 electrons per bohr³.", "The remaining notes are on the crystal's structure and ground state.", "The crystal's relaxation moved far from the starting structure.", "The crystal's strongest bonds, judged by their lengths, formed layers before its relaxation, and now form a three-dimensional network.", "The magnetic order is undecided, since the lowest states are too close to rank with confidence."]}, "run_times": {"this_property": ["Our DFT code, r²SCAN+rVV10 single point with Bader charges (12 atoms, 288 k-points, spin-polarised): 5.6 min on 16 vCPUs (Intel Xeon)."]}}